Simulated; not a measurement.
{"formula": "PdPuOTe2", "space_group": "P4/nmm", "property": "band gap", "method": {"name": "HSE06, without phonons or spin–orbit coupling", "program": "dft", "known_error": "In our tests HSE06 left no gap in two magnets that are measured to have one of about 1 eV or more."}, "notes": ["The calculation keeps the crystal's symmetry, so it could miss a gap that needs orbitals or charges to order, or atoms to pair.", "The remaining notes are on the crystal's structure and ground state.", "A partly filled 5f shell has several states in r²SCAN, and a calculation can end in one that is up to 0.1 eV per atom above the lowest, with another gap and another ranking of the magnetic orders. In our tests, r²SCAN's volumes for metals with moments on plutonium ran from 6% too small to 10% too large.", "The ground state's moments on plutonium are the spins alone, without the orbital moments that spin–orbit coupling brings. The real moments on plutonium, and their order, may be quite different, and in many such metals they vanish.", "DFT can miss strong correlation in the 5f bands of plutonium, so the real states at the Fermi level may be quite different.", "r²SCAN can give a metal moments that are too large, or that the real one lacks, and can choose the wrong order."], "caution": "Some of these results are doubtful; see the notes after them.", "values": {"band_gap_eV": 0.0}, "structure": {"origin_choice": 2, "cell": {"a": 3.961, "c": 14.153}, "sites": [["Pd", "2c", 0.25, 0.25, 0.3972], ["Pu", "2c", 0.25, 0.25, 0.9131], ["O", "2a", 0.75, 0.25, 0], ["Te", "2c", 0.25, 0.25, 0.2076], ["Te", "2c", 0.25, 0.25, 0.5839]], "relaxed_in": "r²SCAN", "starting_structure": "a calculated one from the Alexandria database"}, "ground_state": {"method": "r²SCAN", "program": "dft", "energy_above_hull_meV_per_atom": 3, "band_gap_eV": 0.0, "band_gap_with_spin_orbit_eV": 0.0, "magnetic_order": "ferromagnetic", "kind_of_order_is_decided_in_this_method": false}, "notes_on_the_results": {"notes": ["Neither spin has a gap at the Fermi level in HSE06.", "HSE06's state is the lower of two that were found with the d or f orbitals filled differently, by 8 meV per atom.", "The remaining notes are on the crystal's structure and ground state.", "The magnetic order is undecided, since an order that lay near or below parallel spins in rougher runs has no final run on this structure.", "A distortion to a lower symmetry shifts atoms by up to 0.05 Å, which is averaged out in the structure that is given."]}, "run_times": {"this_property": ["HSE06 single point with band energies, 3 runs (10 atoms, 98 k-points, bands at 13 k-points, spin-polarised): 12 to 85 min each on 16 vCPUs, summing to 2.4 h.", "PBEsol+U single point, 3 runs (10 atoms, 12 k-points, spin-polarised): 8 to 41 s each on 4 vCPUs (AMD EPYC), summing to 58 s.", "PBEsol+U search for the lowest filling of the orbitals (10 atoms, 12 k-points, spin-polarised, light settings): 2.3 min on 4 vCPUs (AMD EPYC).", "HSE06 single point with band energies, with its SCF unconverged, 2 runs (10 atoms, 98 k-points, bands at 13 k-points, spin-polarised): 86 s to 5.8 min each on 16 vCPUs.", "Together these used 41 vCPU-hours."]}}